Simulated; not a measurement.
{"formula": "FrK2TaPo4", "space_group": "I-42m", "property": "spin–orbit splittings at the band edges", "method": {"name": "r²SCAN with spin–orbit coupling", "program": "dft", "known_error": "In our tests on 11 semiconductors with no atom heavier than tellurium, r²SCAN's split-off energies were typically 5% under the measured ones (in Carrier and Wei, arXiv:cond-mat/0403409), while its gaps are usually too narrow, and its spin splittings have had only one test against measurement (Sakano et al., arXiv:1205.3005)."}, "notes": ["The bands, and so the gap, were made self-consistent with spin–orbit coupling, with no atom moved.", "Coordinates of k are in the reciprocal axes of the conventional cell.", "The remaining notes are on the crystal's structure and ground state.", "One compound that might be among its lowest competing phases, Ta₂₁Po₁₃ (structure by analogy, space group P6mm, with 136 atoms in its primitive cell), went uncalculated, so the energy above the hull may be too low.", "Nearly all the compounds of Fr and Po from which the hull is built are copies of like elements' compounds, so a missing competing phase is likelier than usual.", "The ground state's two gaps alone don't show whether spin–orbit coupling has inverted the bands.", "Without spin–orbit coupling, the gap in r²SCAN+rVV10 of a compound of Pb, Bi or Po can be far wider than the real one, as it is in PbTe and Bi₂Te₃.", "With spin–orbit coupling a gap in r²SCAN+rVV10 is usually too narrow, unless the bands are inverted, so it needn't be nearer the real one than the gap without."], "caution": "Some of these results are doubtful; see the notes after them.", "structure": {"cell": {"a": 8.624, "c": 9.443}, "sites": [["Fr", "2a", 0, 0, 0], ["K", "4c", 0, 0.5, 0], ["Ta", "2b", 0, 0, 0.5], ["Po", "8i", 0.1815, 0.1815, 0.3342]], "relaxed_in": "r²SCAN+rVV10", "starting_structure": "a guess, made by putting other elements into another crystal's structure, with its cell estimated from like compounds, by learned potentials and a fit to DFT's volumes"}, "values": {"r²SCAN_gap_without_the_coupling_eV": 1.23, "r²SCAN_gap_with_the_coupling_eV": 0.85, "valence_top_at": "near k = (0.03, 0.03, 1)", "conduction_bottom_at": "near k = (0.03, 0.03, 1)", "valence_spin_splitting_meV": 18, "valence_spin_splitting_coefficient_α_eV_Å": 0.34, "conduction_spin_splitting_meV": 5, "conduction_spin_splitting_coefficient_α_eV_Å": 0.15}, "ground_state": {"method": "r²SCAN+rVV10", "program": "dft", "energy_above_hull_meV_per_atom": 27, "magnetic_order": "none"}, "notes_on_the_results": {"notes": ["In so narrow a gap the coupling may have inverted the bands, which this calculation doesn't check.", "Without the coupling, the valence edge at the zone-boundary point k = (0, 0, 1) has three levels within 211 meV. With it, the second pair of levels there lies 100 meV lower than the first, and the third 1.18 eV lower. The closest fit to one threefold level has a split-off energy of 1.12 eV. That doesn't count as a value, since without the coupling another level lies 994 meV lower, and the coupling here may be strong enough to mingle the two.", "Without the coupling, the conduction edge isn't a threefold level that lies clear of the other bands, so it gets no split-off energy.", "Spins at the valence edge: the band's two branches lie 18 meV apart. The edge lies 0.027 Å⁻¹ from the zone-boundary point k = (0, 0, 1), where time reversal makes them meet, and 4.9 meV higher than the band there. Near that point they part by 2αk, with a linear coefficient α of 0.34 eV Å across [0 0 1] and next to nothing along it. The spins turn the opposite way to k as k goes round the point, in Dresselhaus's pattern. Their component along any one axis makes up at most 50% of their squared length, with each direction of k weighted by its splitting squared. Rashba's pattern makes up 0% of the spins' squared length, with the same weights.", "Spins at the conduction edge: the band's two branches lie 5.2 meV apart. The edge lies 0.017 Å⁻¹ from the zone-boundary point k = (0, 0, 1), where time reversal makes them meet, and 1.4 meV lower than the band there. Near that point they part by 2αk, with a linear coefficient α of 0.15 eV Å across [0 0 1] and next to nothing along it. The spins turn the opposite way to k as k goes round the point, in Dresselhaus's pattern. Their component along any one axis makes up at most 50% of their squared length, with each direction of k weighted by its splitting squared. Rashba's pattern makes up 0% of the spins' squared length, with the same weights."]}, "run_times": {"this_property": ["r²SCAN single point, 2 runs (8 atoms): 14 s (3×3×3 k-mesh) and 31 s (5×5×5 k-mesh) on 4 vCPUs (Intel Xeon).", "r²SCAN single point with band energies, 2 runs (8 atoms, 3×3×3 k-mesh): 24 s (bands at 3 k-points) and 67 s (bands at 38 k-points) on 4 vCPUs (Intel Xeon).", "r²SCAN+SOC single point with band energies (8 atoms, 3×3×3 k-mesh, with a search for the band edges over many further k-points): 1.9 min on 16 vCPUs (AMD EPYC).", "Together these used 40 vCPU-minutes."]}}